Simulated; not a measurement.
{"subject": "Diffusion of H along the Σ5 (001) twist boundary of Au (fcc)", "series": ["Solutes and the host's own atoms diffusing along the Σ5 (001) twist boundary of Au (fcc), in which the moving element changes", "Diffusion of H along grain boundaries of Au (fcc), in which the boundary changes", "Diffusion of H along the Σ5 (001) twist boundary of metals, in which the host changes"], "method": "Plane-wave PAW r²SCAN, at a cutoff of 510 eV, with no spin–orbit coupling, zero-point energy, tunnelling or entropy. The periodic cell has 150 sites and one defect, 9.2 Å from its images. Its size is fixed, as are the atoms at its second boundary, 14.8 Å away on one side and 16.8 Å on the other side. The perfect crystal's cell has 108 sites, and meshes that are about as dense. A learned potential proposed the defect's forms and the hops between them, some of several atoms at once, within about 4.5 Å of the boundary. An optimiser of ours then relaxed on r²SCAN's forces the forms that might be lowest, and the forms and saddles of the lowest routes, aiming at 0.03 eV/Å, on 4 k-points and with a Gaussian smearing of 0.25 eV. Those runs had no spin. Hops in which atoms pass from site to site in a ring round the cell were left out. Each relaxed hop was traced from end to end, in steps that move no atom by more than about 0.7 Å, so a short one may have no points but its ends and its top. No frequencies were calculated. Each energy is a single point on 23 k-points, with a search for lower electronic states, extrapolated from a smearing of 0.15 eV. There the program solves a few k-points and interpolates to the rest, and the search's trials take a coarser mesh. The other methods are such single points on r²SCAN's deciding structures, on 23 k-points, scaled to their own volume of Au: PBEsol (480 eV, lengths × 0.9893) and RPBE (480 eV, lengths × 1.0183). Lengths, charges and moments are r²SCAN's. A route is a chain of hops that carries H on without end, at least partly along the named direction, and its migration barrier is its highest point over that defect's lowest form. Each activation energy counts from the lowest state in its own cell, so where the boundary binds the mover it can have a higher one than the crystal and still carry more. An activation energy adds the cost of forming that defect from the lowest state of H in the same cell, with the host's atoms taken from or given to the perfect crystal. H was made to travel only as an interstitial.", "known_errors": "In random cases without a gap, a second search, twice as hard and on another potential, changed the easiest direction's value by 0.03 eV on average (2% of the mean value), and by over 0.1 eV in 4 of 32, and the other direction's by 0.02 eV on average (1% of the mean value), and by over 0.1 eV in 3 of 32. In tests, mostly of metals' grain boundaries, a new search in a cell of about twice the area changed the easiest direction's value by 0.15 eV on average (8% of the mean value), and by over 0.1 eV in 7 of 12, and the other direction's by 0.13 eV on average (6% of the mean value), and by over 0.1 eV in 3 of 11. One ordered boundary or interface at 0 K isn't a real one, which is more disordered and has many routes.", "lab_check": "This sort missed its lab check, of activation energies in metals. Differences between guests in one metal were off by 0.41 eV, or 148% of their measured size. Differences between metals' self-diffusion were off by 0.50 eV, or 54% of their measured size. Most guests' measurements are of the triple product, which includes segregation, and were compared with the route's top over the guest in the perfect crystal. The median of three of our higher-energy boundaries stood for a polycrystal. Each was taken in its easiest direction, though a real polycrystal needs the harder ones too.", "clean_boundary": {"method": "r²SCAN", "crystal": "fcc", "sigma": 5, "disorientation_deg": 36.87, "energy_J_m2": 0.309, "excess_volume_A": 0.32, "work_of_separation_J_m2": 1.8, "roomiest_hole_radius_A": 2.16, "roomiest_hole_radius_in_the_bulk_A": 2.06, "repeat_in_coincidence_cells": 1, "found_by": "A search of 17,059 trials on interatomic potentials, ranked by the learned PET-MAD, varied the grains' slide, the boundary's number of atoms and its repeat, at the crystal's composition. r²SCAN relaxed the lowest candidates, and this is the lowest of those that ended soundly, or the simplest that ties with it. Another form lies within 3% of its energy."}, "in_the_perfect_crystal": [{"defect": "H on a site", "searched": {"PET-MAD": {"starts": 5, "forms": 1}, "r²SCAN": {"forms": 1}}, "forms": [{"form": "A", "H": {"neighbours_A": {"Au": [1.84, 1.84, 1.85]}, "next_atom_beyond_those_A": 3.34, "Voronoi_volume_A3": 14.7, "from_the_nearest_Au_site_A": 1.7, "Bader_charge_e": -0.03}, "over_the_lowest_form_eV": {"r²SCAN": 0.0}}], "lowest_form_over_the_lowest_state_of_H_here_eV": {"r²SCAN": 0.11, "PBEsol": 0.26, "RPBE": 0.02}}, {"defect": "H as an interstitial", "searched": {"PET-MAD": {"starts": 27, "forms": 3, "paths": 61}, "r²SCAN": {"forms": 1, "paths": 2, "further_tops_looked_at": 6}}, "forms": [{"form": "A", "H": {"neighbours_A": {"Au": [1.89, 1.9, 1.9, 1.9]}, "next_atom_beyond_those_A": 3.42, "Voronoi_volume_A3": 10.7, "Bader_charge_e": -0.04}, "over_the_lowest_form_eV": {"r²SCAN": 0.0}}], "lowest_form_over_the_lowest_state_of_H_here_eV": {"r²SCAN": 0.0, "PBEsol": 0.0, "RPBE": 0.0}, "main_hops": [{"hop": 1, "between_forms": ["A", "A"], "atoms_that_move_A": [["H", 2.06]], "H_at_the_top": {"neighbours_A": {"Au": [1.79, 1.8]}, "next_atom_beyond_those_A": 2.19, "Voronoi_volume_A3": 9.8, "Bader_charge_e": -0.01}, "top_over_its_two_ends_eV": {"r²SCAN": [0.17, 0.17]}, "top_over_the_lowest_form_eV": {"r²SCAN": 0.17}}], "lowest_route_in_any_direction": {"hops_in_a_repeat": 2, "repeat_A": 2.91, "highest_hop": 1, "migration_barrier_eV": {"r²SCAN": 0.17, "PBEsol": 0.12, "RPBE": 0.14}}}], "at_the_boundary": [{"defect": "H on a site", "searched": {"PET-MAD": {"starts": 36, "forms": 20}, "r²SCAN": {"forms": 7}}, "forms": [{"form": "A", "H": {"height_A": 0.01, "neighbours_A": {"Au": [1.81, 1.82, 1.92]}, "next_atom_beyond_those_A": 3.3, "Voronoi_volume_A3": 14.6, "from_the_nearest_Au_site_A": 1.79, "Bader_charge_e": -0.03}, "host_atoms_well_off_their_sites": 1, "over_the_lowest_form_eV": {"r²SCAN": 0.0}}], "lowest_form_over_the_lowest_state_of_H_here_eV": {"r²SCAN": 0.25, "PBEsol": 0.41, "RPBE": 0.14}}, {"defect": "H as an interstitial", "searched": {"PET-MAD": {"starts": 138, "forms": 75, "paths": 381}, "r²SCAN": {"forms": 17, "paths": 13, "further_tops_looked_at": 22}}, "forms": [{"form": "A", "H": {"height_A": 0.0, "neighbours_A": {"Au": [1.94, 1.95, 1.97, 1.99]}, "next_atom_beyond_those_A": 3.42, "Voronoi_volume_A3": 12.5, "Bader_charge_e": -0.02}, "over_the_lowest_form_eV": {"r²SCAN": 0.0}}, {"form": "B", "H": {"height_A": 0.01, "neighbours_A": {"Au": [1.94, 1.96, 1.97, 1.97]}, "next_atom_beyond_those_A": 3.42, "Voronoi_volume_A3": 12.5, "Bader_charge_e": -0.02}, "over_the_lowest_form_eV": {"r²SCAN": 0.0}}, {"form": "C", "H": {"height_A": 0.47, "neighbours_A": {"Au": [1.81, 1.81, 1.83]}, "next_atom_beyond_those_A": 3.05, "Voronoi_volume_A3": 12.6, "Bader_charge_e": -0.03}, "over_the_lowest_form_eV": {"r²SCAN": 0.02}}, {"form": "D", "H": {"height_A": 0.45, "neighbours_A": {"Au": [1.8, 1.8, 1.83]}, "next_atom_beyond_those_A": 2.98, "Voronoi_volume_A3": 12.5, "Bader_charge_e": -0.03}, "over_the_lowest_form_eV": {"r²SCAN": 0.02}}, {"form": "E", "H": {"height_A": 0.45, "neighbours_A": {"Au": [1.8, 1.81, 1.83]}, "next_atom_beyond_those_A": 2.97, "Voronoi_volume_A3": 12.5, "Bader_charge_e": -0.03}, "over_the_lowest_form_eV": {"r²SCAN": 0.02}}, {"form": "F", "H": {"height_A": 0.45, "neighbours_A": {"Au": [1.8, 1.81, 1.83]}, "next_atom_beyond_those_A": 3.04, "Voronoi_volume_A3": 12.6, "Bader_charge_e": -0.03}, "over_the_lowest_form_eV": {"r²SCAN": 0.03}}, {"form": "G", "H": {"height_A": 0.41, "neighbours_A": {"Au": [1.8, 1.81, 1.83]}, "next_atom_beyond_those_A": 2.91, "Voronoi_volume_A3": 12.5, "Bader_charge_e": -0.03}, "over_the_lowest_form_eV": {"r²SCAN": 0.03}}, {"form": "H", "H": {"height_A": 0.41, "neighbours_A": {"Au": [1.8, 1.81, 1.83]}, "next_atom_beyond_those_A": 2.95, "Voronoi_volume_A3": 12.5, "Bader_charge_e": -0.03}, "over_the_lowest_form_eV": {"r²SCAN": 0.03}}, {"form": "I", "H": {"height_A": 0.26, "neighbours_A": {"Au": [1.82, 1.84, 1.87]}, "next_atom_beyond_those_A": 2.61, "Voronoi_volume_A3": 12.0, "Bader_charge_e": -0.02}, "over_the_lowest_form_eV": {"r²SCAN": 0.08}}, {"form": "J", "H": {"height_A": 0.28, "neighbours_A": {"Au": [1.82, 1.83, 1.85]}, "next_atom_beyond_those_A": 2.66, "Voronoi_volume_A3": 12.0, "Bader_charge_e": -0.02}, "over_the_lowest_form_eV": {"r²SCAN": 0.08}}], "lowest_form_over_the_lowest_state_of_H_here_eV": {"r²SCAN": 0.0, "PBEsol": 0.0, "RPBE": 0.0}, "main_hops": [{"hop": 1, "between_forms": ["J", "F"], "atoms_that_move_A": [["H", 1.41]], "H_at_the_top": {"height_A": 0.03, "neighbours_A": {"Au": [1.75, 1.76]}, "next_atom_beyond_those_A": 2.32, "Voronoi_volume_A3": 12.2, "Bader_charge_e": -0.01}, "top_over_its_two_ends_eV": {"r²SCAN": [0.07, 0.13]}, "top_over_the_lowest_form_eV": {"r²SCAN": 0.15}}, {"hop": 2, "between_forms": ["F", "H"], "atoms_that_move_A": [["H", 2.2]], "H_at_the_top": {"height_A": 0.0, "neighbours_A": {"Au": [1.76, 1.76]}, "next_atom_beyond_those_A": 2.28, "Voronoi_volume_A3": 12.2, "Bader_charge_e": -0.01}, "top_over_its_two_ends_eV": {"r²SCAN": [0.13, 0.13]}, "top_over_the_lowest_form_eV": {"r²SCAN": 0.16}}, {"hop": 3, "between_forms": ["B", "C"], "atoms_that_move_A": [["H", 1.99]], "H_at_the_top": {"height_A": 0.35, "neighbours_A": {"Au": [1.75, 1.75]}, "next_atom_beyond_those_A": 2.36, "Voronoi_volume_A3": 11.8, "Bader_charge_e": -0.01}, "top_over_its_two_ends_eV": {"r²SCAN": [0.16, 0.15]}, "top_over_the_lowest_form_eV": {"r²SCAN": 0.16}}, {"hop": 4, "between_forms": ["A", "D"], "atoms_that_move_A": [["H", 2.05]], "H_at_the_top": {"height_A": 0.34, "neighbours_A": {"Au": [1.75, 1.76]}, "next_atom_beyond_those_A": 2.36, "Voronoi_volume_A3": 11.8, "Bader_charge_e": -0.01}, "top_over_its_two_ends_eV": {"r²SCAN": [0.17, 0.15]}, "top_over_the_lowest_form_eV": {"r²SCAN": 0.17}}, {"hop": 5, "between_forms": ["B", "E"], "atoms_that_move_A": [["H", 2.04]], "H_at_the_top": {"height_A": 0.35, "neighbours_A": {"Au": [1.75, 1.75]}, "next_atom_beyond_those_A": 2.36, "Voronoi_volume_A3": 11.8, "Bader_charge_e": -0.01}, "top_over_its_two_ends_eV": {"r²SCAN": [0.17, 0.15]}, "top_over_the_lowest_form_eV": {"r²SCAN": 0.17}}, {"hop": 6, "between_forms": ["B", "H"], "atoms_that_move_A": [["H", 2.06]], "H_at_the_top": {"height_A": 0.33, "neighbours_A": {"Au": [1.75, 1.76]}, "next_atom_beyond_those_A": 2.36, "Voronoi_volume_A3": 11.8, "Bader_charge_e": -0.01}, "top_over_its_two_ends_eV": {"r²SCAN": [0.17, 0.14]}, "top_over_the_lowest_form_eV": {"r²SCAN": 0.17}}, {"hop": 7, "between_forms": ["A", "G"], "atoms_that_move_A": [["H", 2.06]], "H_at_the_top": {"height_A": 0.35, "neighbours_A": {"Au": [1.75, 1.76]}, "next_atom_beyond_those_A": 2.34, "Voronoi_volume_A3": 11.8, "Bader_charge_e": -0.01}, "top_over_its_two_ends_eV": {"r²SCAN": [0.18, 0.15]}, "top_over_the_lowest_form_eV": {"r²SCAN": 0.18}}], "lowest_route_along_[310]": {"hops_in_a_repeat": 5, "repeat_A": {"[310]": 6.52, "[-130]": 0.0}, "highest_hop": 6, "migration_barrier_eV": {"r²SCAN": 0.17, "PBEsol": 0.22, "RPBE": 0.14}}, "lowest_route_along_[-130]": {"hops_in_a_repeat": 6, "repeat_A": {"[310]": 0.0, "[-130]": 6.52}, "highest_hop": 7, "migration_barrier_eV": {"r²SCAN": 0.18, "PBEsol": 0.22, "RPBE": 0.14}}}], "result": {"in the perfect crystal": {"carried_in_r²SCAN_by": "H as an interstitial", "activation_energy_eV": {"r²SCAN": 0.17, "PBEsol": 0.12, "RPBE": 0.14}}, "along [310]": {"carried_in_r²SCAN_by": "H as an interstitial", "activation_energy_eV": {"r²SCAN": 0.17, "PBEsol": 0.22, "RPBE": 0.14}}, "along [-130]": {"carried_in_r²SCAN_by": "H as an interstitial", "activation_energy_eV": {"r²SCAN": 0.18, "PBEsol": 0.22, "RPBE": 0.14}}, "segregation_energy_eV_negative_if_bound": {"r²SCAN": -0.36, "PBEsol": -0.43, "RPBE": -0.31}, "easiest_top_over_the_lowest_state_in_the_perfect_crystal_eV": {"r²SCAN": -0.18, "PBEsol": -0.21, "RPBE": -0.17}, "easiest_direction_less_the_perfect_crystal_eV": {"r²SCAN": 0.0, "PBEsol": 0.09, "RPBE": 0.0}, "agreement": "In PBEsol the activation energy is higher along the boundary. In r²SCAN and RPBE the difference is within 0.05 eV of zero. They span 0.09 eV, or 100% of the largest.", "with_the_segregation_energy_counted": {"about": "That difference plus the segregation energy is the change in the activation energy of the flux of H, while it's dilute and in equilibrium with the perfect crystal. A strongly bound one soon fills its sites, and then gains less.", "easiest_direction_less_the_perfect_crystal_eV": {"r²SCAN": -0.36, "PBEsol": -0.33, "RPBE": -0.31}, "agreement": "The methods agree on the sign. In r²SCAN, PBEsol and RPBE that flux has a lower activation energy along the boundary. They span 0.05 eV, or 14% of the largest."}, "log10_rates": {"about": "The common logarithm of (kT/h) exp(−E/kT), per second, with that activation energy as E. The prefactor is assumed, and entropies and correlation are left out, so it may be off by a few powers of ten.", "at_100_C": {"easiest direction": {"r²SCAN": 10.6, "PBEsol": 9.9, "RPBE": 11.0, "spread": 1.1}, "perfect crystal": {"r²SCAN": 10.6, "PBEsol": 11.3, "RPBE": 11.0, "spread": 0.7}}, "at_400_C": {"easiest direction": {"r²SCAN": 11.9, "PBEsol": 11.5, "RPBE": 12.1, "spread": 0.6}, "perfect crystal": {"r²SCAN": 11.9, "PBEsol": 12.2, "RPBE": 12.1, "spread": 0.3}}}}, "structures": {"of": "H as an interstitial, at the boundary, relaxed in r²SCAN", "cell_A": [[6.5214, 6.5214, 0.0], [-6.5214, 6.5214, 0.0], [1.8342, -0.6117, 31.5686]], "boundary_at_z_A": 15.78, "symbols": "Au Au Au Au Au Au Au Au Au Au Au Au Au Au Au Au Au Au Au Au Au Au Au Au Au Au Au Au Au Au Au Au Au Au Au Au Au Au Au Au Au Au Au Au Au Au Au Au Au Au Au Au Au Au Au Au Au Au Au Au Au Au Au Au Au Au Au Au Au Au Au Au Au Au Au Au Au Au Au Au Au Au Au Au Au Au Au Au Au Au Au Au Au Au Au Au Au Au Au Au Au Au Au Au Au Au Au Au Au Au Au Au Au Au Au Au Au Au Au Au Au Au Au Au Au Au Au Au Au Au Au Au Au Au Au Au Au Au Au Au Au Au Au Au Au Au Au Au Au Au H", "lowest_form_A": [[3.94, 1.95, 0.14], [0.67, 5.21, 1.91], [4.51, 3.89, 2.27], [5.86, 1.36, 2.27], [1.98, 2.54, 2.28], [3.33, 0.02, 2.28], [3.11, 2.66, 31.35], [4.46, 5.19, 31.35], [7.1, 4.0, 31.35], [1.93, 0.01, 31.36], [3.94, 8.47, 0.14], [0.67, 11.73, 1.91], [4.51, 10.41, 2.27], [5.86, 7.88, 2.27], [1.98, 9.06, 2.28], [3.33, 6.54, 2.28], [3.11, 9.18, 31.35], [4.46, 11.71, 31.35], [7.1, 10.52, 31.35], [1.93, 6.54, 31.36], [6.55, 3.29, 4.26], [2.58, 4.59, 4.25], [5.26, 5.83, 4.26], [1.28, 0.61, 4.26], [3.92, 1.95, 4.35], [5.88, 1.29, 6.34], [3.26, -0.02, 6.34], [1.95, 2.6, 6.34], [4.57, 3.91, 6.34], [0.66, 5.21, 6.35], [3.91, 1.94, 8.39], [5.22, 5.85, 8.4], [1.31, 0.64, 8.4], [6.52, 3.24, 8.39], [2.61, 4.55, 8.41], [5.86, 1.29, 10.44], [3.26, -0.01, 10.46], [4.57, 3.89, 10.46], [1.95, 2.58, 10.46], [0.64, 5.2, 10.46], [2.6, 4.54, 12.45], [5.25, 5.88, 12.54], [1.27, 0.65, 12.54], [6.48, 3.2, 12.54], [3.94, 1.9, 12.55], [3.23, -0.1, 14.52], [4.54, 3.95, 14.53], [7.18, 5.12, 14.54], [1.98, 2.65, 14.52], [5.9, 1.3, 14.88], [2.6, 4.6, 16.67], [6.43, 5.89, 17.02], [1.21, 1.93, 17.04], [3.95, 0.69, 17.03], [5.26, 3.25, 17.03], [1.95, -0.02, 19.02], [4.49, 5.19, 19.01], [3.2, 2.65, 19.01], [7.18, 3.96, 19.02], [5.84, 1.31, 19.11], [3.86, 0.67, 21.1], [5.18, 3.28, 21.1], [1.27, 1.97, 21.1], [6.47, 5.87, 21.1], [2.57, 4.58, 21.11], [5.82, 1.32, 23.15], [7.12, 3.93, 23.17], [1.9, 0.02, 23.16], [4.51, 5.23, 23.17], [3.21, 2.63, 23.16], [5.15, 3.28, 25.22], [6.46, 5.89, 25.22], [7.76, 1.98, 25.22], [3.85, 0.67, 25.22], [2.54, 4.59, 25.23], [5.8, 1.33, 27.28], [1.88, 0.04, 27.29], [7.09, 3.94, 27.29], [4.5, 5.24, 27.29], [3.19, 2.63, 27.29], [2.52, 4.6, 29.27], [7.71, 1.95, 29.37], [5.17, 3.25, 29.37], [6.41, 5.93, 29.37], [3.87, 0.71, 29.37], [6.55, 9.81, 4.26], [2.58, 11.11, 4.25], [5.26, 12.35, 4.26], [1.28, 7.13, 4.26], [3.92, 8.47, 4.35], [5.88, 7.81, 6.34], [3.26, 6.5, 6.34], [1.95, 9.12, 6.33], [4.57, 10.43, 6.34], [0.66, 11.73, 6.34], [3.91, 8.46, 8.39], [5.21, 12.37, 8.4], [1.31, 7.16, 8.4], [6.52, 9.77, 8.4], [2.61, 11.07, 8.41], [5.87, 7.8, 10.45], [3.26, 6.51, 10.46], [4.57, 10.41, 10.46], [1.95, 9.1, 10.46], [0.64, 11.72, 10.46], [2.6, 11.06, 12.45], [5.24, 12.4, 12.53], [1.26, 7.18, 12.53], [6.49, 9.72, 12.53], [3.94, 8.42, 12.53], [3.18, 6.47, 14.52], [4.55, 10.44, 14.52], [7.16, 11.67, 14.53], [2.02, 9.12, 14.53], [5.82, 7.8, 14.88], [2.59, 11.03, 16.67], [6.46, 12.4, 17.03], [1.25, 8.42, 17.03], [3.9, 7.25, 17.02], [5.24, 9.78, 17.04], [1.96, 6.5, 19.02], [4.49, 11.72, 19.02], [3.19, 9.17, 19.02], [7.18, 10.47, 19.03], [5.83, 7.83, 19.11], [3.87, 7.19, 21.1], [5.17, 9.8, 21.1], [1.27, 8.49, 21.1], [6.48, 12.4, 21.1], [2.56, 11.1, 21.11], [5.82, 7.84, 23.15], [7.12, 10.45, 23.16], [1.91, 6.54, 23.16], [4.51, 11.76, 23.17], [3.2, 9.15, 23.16], [5.15, 9.8, 25.22], [6.46, 12.41, 25.22], [7.76, 8.5, 25.22], [3.85, 7.2, 25.22], [2.55, 11.11, 25.24], [5.8, 7.85, 27.28], [1.88, 6.56, 27.28], [7.09, 10.46, 27.29], [4.5, 11.76, 27.29], [3.19, 9.15, 27.29], [2.52, 11.12, 29.27], [7.71, 8.48, 29.37], [5.16, 9.77, 29.37], [6.41, 12.46, 29.37], [3.87, 7.23, 29.37], [2.59, 1.3, 15.79]], "top_of_the_easiest_route_A": [[3.94, 1.95, 0.14], [0.67, 5.21, 1.91], [4.51, 3.89, 2.27], [5.86, 1.36, 2.27], [1.98, 2.54, 2.28], [3.33, 0.02, 2.28], [3.11, 2.66, 31.35], [4.46, 5.19, 31.35], [7.1, 4.0, 31.35], [1.93, 0.01, 31.36], [3.94, 8.47, 0.14], [0.67, 11.73, 1.91], [4.51, 10.41, 2.27], [5.86, 7.88, 2.27], [1.98, 9.06, 2.28], [3.33, 6.54, 2.28], [3.11, 9.18, 31.35], [4.46, 11.71, 31.35], [7.1, 10.52, 31.35], [1.93, 6.54, 31.36], [6.55, 3.29, 4.26], [2.57, 4.59, 4.25], [5.26, 5.83, 4.26], [1.27, 0.61, 4.26], [3.91, 1.95, 4.35], [5.87, 1.29, 6.34], [3.25, -0.02, 6.34], [1.94, 2.6, 6.33], [4.56, 3.91, 6.34], [0.65, 5.21, 6.34], [3.9, 1.95, 8.38], [5.2, 5.86, 8.4], [1.29, 0.64, 8.39], [6.51, 3.25, 8.4], [2.6, 4.55, 8.41], [5.85, 1.29, 10.44], [3.25, -0.01, 10.45], [4.56, 3.9, 10.46], [1.94, 2.58, 10.45], [0.63, 5.2, 10.46], [2.58, 4.55, 12.45], [5.22, 5.89, 12.56], [1.25, 0.66, 12.52], [6.47, 3.22, 12.52], [3.92, 1.91, 12.53], [3.2, -0.03, 14.52], [4.49, 3.89, 14.49], [7.19, 5.17, 14.52], [1.95, 2.58, 14.51], [5.86, 1.24, 14.88], [2.48, 4.58, 16.68], [6.51, 5.92, 17.04], [1.28, 1.92, 17.04], [3.89, 0.67, 17.03], [5.31, 3.15, 17.07], [1.97, -0.02, 19.05], [4.54, 5.19, 19.04], [3.22, 2.66, 19.02], [7.22, 3.95, 19.02], [5.86, 1.29, 19.11], [3.88, 0.66, 21.11], [5.2, 3.27, 21.1], [1.28, 1.97, 21.11], [6.5, 5.87, 21.11], [2.58, 4.57, 21.11], [5.83, 1.32, 23.15], [7.14, 3.92, 23.16], [1.92, 0.01, 23.17], [4.53, 5.23, 23.17], [3.22, 2.62, 23.17], [5.17, 3.28, 25.23], [6.47, 5.88, 25.23], [7.77, 1.98, 25.22], [3.86, 0.67, 25.23], [2.56, 4.58, 25.24], [5.8, 1.32, 27.28], [1.89, 0.03, 27.29], [7.1, 3.93, 27.29], [4.51, 5.24, 27.29], [3.2, 2.62, 27.29], [2.53, 4.6, 29.28], [7.71, 1.95, 29.37], [5.17, 3.25, 29.37], [6.41, 5.93, 29.37], [3.87, 0.71, 29.37], [6.55, 9.81, 4.25], [2.57, 11.11, 4.25], [5.26, 12.35, 4.26], [1.27, 7.13, 4.26], [3.92, 8.47, 4.35], [5.87, 7.81, 6.34], [3.25, 6.5, 6.33], [1.94, 9.12, 6.33], [4.56, 10.43, 6.33], [0.65, 11.73, 6.34], [3.9, 8.46, 8.38], [5.2, 12.38, 8.4], [1.3, 7.16, 8.39], [6.51, 9.77, 8.39], [2.6, 11.07, 8.4], [5.84, 7.8, 10.45], [3.24, 6.52, 10.46], [4.55, 10.41, 10.45], [1.94, 9.1, 10.45], [0.62, 11.73, 10.45], [2.59, 11.06, 12.44], [5.22, 12.4, 12.53], [1.24, 7.18, 12.53], [6.46, 9.72, 12.52], [3.92, 8.42, 12.55], [3.14, 6.5, 14.53], [4.51, 10.46, 14.52], [7.15, 11.64, 14.52], [1.95, 9.14, 14.51], [5.84, 7.81, 14.89], [2.59, 11.06, 16.65], [6.43, 12.4, 17.02], [1.32, 8.38, 17.02], [3.94, 7.22, 17.02], [5.26, 9.76, 17.02], [1.99, 6.47, 19.02], [4.51, 11.7, 19.02], [3.22, 9.16, 19.02], [7.18, 10.47, 19.02], [5.85, 7.83, 19.12], [3.88, 7.18, 21.11], [5.19, 9.8, 21.11], [1.29, 8.48, 21.1], [6.5, 12.39, 21.1], [2.59, 11.09, 21.12], [5.83, 7.84, 23.16], [7.14, 10.45, 23.17], [1.92, 6.53, 23.17], [4.53, 11.75, 23.17], [3.22, 9.14, 23.17], [5.17, 9.8, 25.23], [6.47, 12.41, 25.23], [7.77, 8.5, 25.23], [3.86, 7.19, 25.23], [2.56, 11.1, 25.24], [5.8, 7.84, 27.28], [1.89, 6.55, 27.29], [7.1, 10.46, 27.29], [4.51, 11.76, 27.29], [3.2, 9.14, 27.29], [2.53, 11.12, 29.27], [7.71, 8.48, 29.37], [5.17, 9.77, 29.37], [6.41, 12.45, 29.37], [3.87, 7.23, 29.37], [4.77, 4.51, 16.11]]}, "run_times": ["search for forms and paths on the learned potential PET-MAD, 16 runs (108 to 151 atoms): 2 to 727 s each on 8 vCPUs (AMD EPYC, Intel Xeon).", "search for forms and paths on the learned potential PET-MAD (151 atoms): 2,955 s on 16 vCPUs (AMD EPYC).", "force constants on the learned potential PET-MAD, from which DFT's optimiser starts, 15 runs (150 to 151 atoms): 57 to 151 s each on 8 vCPUs (AMD EPYC, Intel Xeon).", "r²SCAN relaxations of forms, paths and saddles in the DFT code, 19 runs (150 to 151 atoms): 12 to 132 s each on one H100.", "r²SCAN single point, with a search for lower electronic states, in the DFT code, 21 runs (108 to 151 atoms): 38 to 61 s each on one H100.", "PBEsol stresses of the perfect crystal, for its lattice, in the DFT code (1 atoms): 5 s on 16 vCPUs (AMD EPYC).", "PBEsol single point, with a search for lower electronic states, in the DFT code, 10 runs (108 to 151 atoms): 23 to 53 s each on one H100.", "RPBE stresses of the perfect crystal, for its lattice, in the DFT code (1 atoms): 8 s on 16 vCPUs (AMD EPYC).", "RPBE single point, with a search for lower electronic states, in the DFT code, 10 runs (108 to 151 atoms): 17 to 48 s each on one H100.", "r²SCAN relaxations of forms, paths and saddles in the DFT code, 7 runs (108 to 109 atoms): 375 to 3,646 s each on 8 vCPUs (AMD EPYC, AMD EPYC 9755, Intel Xeon).", "r²SCAN single point, with a search for lower electronic states, in the DFT code, 2 runs (109 atoms): 302 to 389 s each on 16 vCPUs (AMD EPYC 9755, Intel Xeon 6975P-C).", "PBEsol single point, with a search for lower electronic states, in the DFT code, 2 runs (109 atoms): 173 to 196 s each on 16 vCPUs (AMD EPYC 9755).", "RPBE single point, with a search for lower electronic states, in the DFT code, 2 runs (109 atoms): 168 to 188 s each on 16 vCPUs (AMD EPYC 9755, Intel Xeon 6975P-C)."]}